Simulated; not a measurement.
{"formula": "AgInO2", "space_group": "P6_3/mmc", "property": "lattice thermal conductivity", "of": {"temperature_K": 300}, "method": {"name": "the phonons' Boltzmann equation with three-phonon, four-phonon and isotope scattering, and wave-like tunnelling between branches, on forces from r²SCAN", "program": "The DFT code, phono3py 4.13 and FourPhonon 1.3, with our own scripts for the force constants", "known_error": "Our test against measurement left out runs that failed such a check."}, "notes": ["The crystal is taken as perfectly ordered, and any mixing of its elements on one kind of site, as in a solid solution, would usually lower the conductivity, and greatly if their masses differ widely.", "Wavevectors q are in the reciprocal axes of the conventional cell.", "The remaining notes are on the crystal's structure and ground state.", "r²SCAN puts Cu's and Ag's filled d levels too high, so such a compound's gap is typically 0.8 to 1.5 eV too narrow, and can close."], "caution": "Some of these results are doubtful; see the notes after them.", "structure": {"cell": {"a": 3.284, "c": 12.636}, "sites": [["Ag", "2c", "1/3", "2/3", 0.25], ["In", "2a", 0, 0, 0], ["O", "4f", "1/3", "2/3", 0.0851]], "relaxed_in": "r²SCAN", "starting_structure": "a calculated one from the Open Quantum Materials Database"}, "values": {"conductivity_W_per_m_K": null}, "ground_state": {"method": "r²SCAN", "program": "dft", "energy_above_hull_meV_per_atom": 0, "magnetic_order": "none"}, "notes_on_the_results": {"notes": ["The conductivity isn't settled, since the mesh of phonons is too coarse for it.", "The solution itself came to 23.5 W/(m K), as a mean over directions. That and the figures below may be far off, and count as no values. The force constants were fitted to the forces in 78 randomly displaced supercells, with Born charges found by perturbation theory with r²SCAN.", "By direction, the solution came to 19.5 W/(m K) in the plane of a and b, and 31.6 along c.", "The heat capacity is 2.31 MJ/(m³ K). In displacements as large as classical thermal motion's, the cubic forces are 19% of the harmonic ones. The strongest bonds set that figure, which says little of a loosely held atom. Over all the modes, most of which carry little heat, the phonons' widths are on average 2.1% of their frequencies, and would be 1.0% without four-phonon scattering. Four-phonon collisions make 15% of the scattering of those that carry the heat.", "Half of the heat is carried by phonons below 67 cm⁻¹, and nine tenths below 166, in a spectrum that reaches 646 and whose widest gap runs from 270 to 320. Half is carried by free paths of over 89 nm, in modes that hold 1.6% of the heat capacity. Half is carried by phonons that are faster than 3.0 km/s, and half by those that live longer than 27 ps. These medians follow whichever modes still carry the heat, so more scattering can raise them.", "By frequency, in steps of 25 cm⁻¹ from zero, the shares of the heat are 11, 36, 8, 15, 11, 6, 5, 3 and 2%, with 4% above 225. By branch, counted from the lowest at each wavevector, the first 6 carry 19, 15, 6, 7, 13 and 8%, and the other 18 together 33%.", "These are the 8 modes with the largest shares of the heat on this mesh of 1,445 wavevectors, each with its number of equivalent wavevectors, its frequency, speed and lifetime, and their joint share: branch 2 at q = (1/17, 0, 1/5), ×12, 27 cm⁻¹, 3.0 km/s, 260 ps, 4.7%; branch 4 at q = (1/17, 0, 1/5), ×12, 41 cm⁻¹, 5.0 km/s, 82 ps, 4.0%; branch 2 at q = (1/17, 1/17, 1/5), ×12, 33 cm⁻¹, 4.0 km/s, 140 ps, 3.5%; branch 1 at q = (1/17, 0, 1/5), ×12, 20 cm⁻¹, 2.5 km/s, 240 ps, 2.8%; branch 1 at q = (2/17, 0, 1/5), ×12, 34 cm⁻¹, 3.9 km/s, 110 ps, 2.7%; branch 3 at q = (1/17, 0, 0), ×6, 33 cm⁻¹, 4.1 km/s, 120 ps, 2.5%; branch 1 at q = (2/17, 1/17, 1/5), ×24, 38 cm⁻¹, 3.4 km/s, 69 ps, 2.2%; branch 5 at q = (0, 0, 1/5), ×2, 36 cm⁻¹, 6.7 km/s, 160 ps, 2.1%. The modes nearest Γ also stand for the longer waves that the mesh misses, so their shares, and those of the lowest frequencies, depend on the mesh.", "It would be 27% higher without four-phonon scattering, the same with one isotope of each element, and 1% lower by relaxation times, which treat every collision as resisting the flow. Tunnelling between modes gives 1% of it, or 0.15 W/(m K), which is left out of the shares of the heat above. Our own correction for the longest sound waves, which phono3py's mesh samples poorly, gives 9% of the conductivity. In grains of 100 nm, whose walls scatter every phonon, it is 11.6 W/(m K), or 49% as much. Of the heat in those grains, tunnelling aside, half is carried below 100 cm⁻¹ and nine tenths below 208, and the lowest three branches carry 18%. With the bulk crystal's tunnelling, the conductivity within such a grain is 10.1 W/(m K) along a, 10.1 along b and 14.4 along c.", "By the fitted force constants, the lowest optical mode at Γ is 28 cm⁻¹, moving the atoms mostly perpendicular to c, with 79% of its kinetic energy on In and 21% on O; and the lowest mode of the waves that double the cell, at A, is 18 cm⁻¹, moving the atoms mostly perpendicular to c, with 55% of its kinetic energy on In, 30% on Ag and 15% on O. Under 40 cm⁻¹ the fit can be off by tens of cm⁻¹, and can hide a weak instability.", "A separate calculation of its harmonic spectrum, by frozen waves, found no imaginary mode at its own wavevectors."]}, "run_times": {"this_property": ["Drawing of randomly displaced supercells: 1 s on 4 vCPUs (Intel Xeon).", "r²SCAN single point, 50 runs: from 9 s (32 atoms, 20 k-points) to 31 s (40 atoms, 20 k-points) on 16 vCPUs, summing to 12 min.", "r²SCAN single point, 32 runs: from 16 s (24 atoms, 18 k-points) to 33 s (32 atoms, 18 k-points) on 4 vCPUs (AMD EPYC), summing to 13 min.", "r²SCAN DFPT permittivity and Born charges with their ground state (8 atoms, 192 k-points, further k-points of its own for the field's response): 52 s on 4 vCPUs (AMD EPYC).", "phono3py and FourPhonon, phonon Boltzmann transport with three-phonon scattering and randomly sampled four-phonon processes, after a fit of force constants to given forces (8 atoms, 1,445 three-phonon q-points): 3.7 min on 16 vCPUs (Intel Xeon).", "Together these used 5.1 vCPU-hours."]}}